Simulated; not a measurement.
{"formula": "Li2GeO3", "space_group": "Cmc2_1", "property": "large polarons", "method": {"name": "r²SCAN, by Fröhlich's model and Feynman's solution of it, from the band masses, the Born charges and the vibrations at Γ", "program": "dft", "known_error": "In our tests on six simple semiconductors and halides, the electrons' coupling lay within 20% of the value that follows from measurements in five (listed by Devreese, arXiv:cond-mat/0004497) and was half of it in CuCl (whose measured phonon we took from memory), and holes, edges of d or f bands and compounds of Pb, Bi or Po weren't tested."}, "notes": ["Masses are in electron masses, at the polar phonons' energy from each band edge, and α is the Fröhlich coupling. The model leaves out short-range forces, which can trap a carrier whatever its α.", "Here k is in the reciprocal vectors of the cell that is given.", "The remaining notes are on the crystal's structure and ground state.", "The gap in r²SCAN is typically 20 to 30% too narrow, by our tests."], "caution": "The crystal's structure or ground state is in some doubt; see the notes after the results.", "values": {"electron_frohlich_coupling": 1.83, "electron_polaron_binding_meV": 155, "electron_polaron_mass_m_e": 0.76, "hole_frohlich_coupling": 4.72, "hole_polaron_binding_meV": 419, "hole_polaron_mass_m_e": 16, "mean_longitudinal_polar_phonon_meV": 83}, "structure": {"cell": {"a": 9.583, "b": 5.449, "c": 4.852}, "sites": [["Li", "8b", 0.1755, 0.158, 0], ["Ge", "4a", 0, 0.3209, 0.4912], ["O", "4a", 0, 0.3655, 0.8621], ["O", "8b", 0.1532, 0.1813, 0.3974]], "relaxed_in": "r²SCAN", "starting_structure": "a measured one from the Crystallography Open Database"}, "ground_state": {"method": "r²SCAN", "program": "dft", "energy_above_hull_meV_per_atom": 5, "magnetic_order": "none"}, "notes_on_the_results": {"notes": ["ε∞ is 2.86 and ε₀ is 6.41, and 1/ε∞ − 1/ε₀, as a mean over directions, is 0.193. The longitudinal polar modes that screen most lie between 55 and 109 meV.", "Electrons, at Γ: the conductivity mass is 0.54, and α uses ⟨√m⟩² = 0.54. Summed over the polar modes, α is 1.83, and with a mean phonon of 83 meV the length √(ħ/2mω) is 9.2 Å. The polaron is bound by 155 meV, and its mass is 0.76.", "Holes, at the zone-boundary point k = (0, 0, 0.5): the conductivity mass is 3.6, and α uses ⟨√m⟩² = 3.6, over 2 bands. Summed over the polar modes, α is 4.72, and with a mean phonon of 83 meV the length √(ħ/2mω) is 3.6 Å. The polaron is bound by 419 meV, and its mass is 16. With the band's anisotropy, the coupling is taken to add to the polaron's mass as α = 5.25 would in a round band. The bands' mixing, which is left out, would make the polaron heavier. By direction and band, the masses run from about 1.7 to 11 or more, so one mass stands for them only roughly. So heavy a carrier, with so short a length, may really be a small polaron, which this model doesn't describe. Another valley at a point near k = (0, 0.62, 0), 0.06 eV further from the gap, is left out.", "The remaining notes are on the crystal's structure and ground state.", "The crystal lies 5 meV per atom above another structure of this formula, one built by analogy with a form of Li₂SnO₃, in space group C2/c."]}, "run_times": {"this_property": ["r²SCAN DFPT Γ-point phonons, permittivity and Born charges with their ground state (12 atoms, 96 k-points, further k-points of its own for the field's response): 35 s on 4 vCPUs (AMD EPYC 9R45).", "r²SCAN single point with band energies, 5 runs (12 atoms, 96 k-points): from 10 s (bands at 33 k-points) to 19 s (bands at 56 k-points) on 4 vCPUs (Intel Xeon), summing to 74 s.", "Together these used 7.3 vCPU-minutes."]}}